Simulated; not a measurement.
{"film": "amorphous InGaZnO₄ (cooled at 3 K/ps)", "defect": "one H in an oxygen vacancy", "method": "Plane-wave PAW DFT in VASP 6.6.1, with the potentials In_d, Ga_d_GW, Zn, O and H, at 450 eV, in a periodic amorphous cell of about 72 metal atoms, made self-consistent at the one k-point (¼, ¼, ¼). Each run begins with a rough one in PBEsol, which in a charged cell gives a BRMIX warning, as it starts from neutral atoms. Every run is a single point at a structure that r²SCAN relaxed in our DFT code, in a cell that a learned potential had quenched. A defect's structure is a minimum from a search about one site. It needn't be the lowest there, nor its charge the stable one. The cell has one defect for about 100 O, and a uniform background cancels any charge. Its O are matched to the perfect film's by the least movement, which also names any vacant site, and a distance from the defect is from the nearest of that site and its H. r²SCAN and LAK are meta-GGAs, and HSE06 is a screened hybrid. A quadrupole coupling, as NMR sees it, is C_Q = eQV_zz/h, where V_zz is the largest principal value in size of the electric field gradient at the nucleus, with the atoms at rest and no spin. η is that tensor's asymmetry, from 0 to 1, and near 1 the sign of C_Q means little. Q is 2.85783 for ²H, −25.58 for ¹⁷O, 772 for ¹¹⁵In, 107 for ⁷¹Ga and 122 for ⁶⁷Zn, in mb (Pyykkö, Mol. Phys. 116, 1328, 2018), the last good to 8%. The cores are frozen, so their polarisation is left out. The atoms described are any H, any hydroxyl's O, the nearest metal to any H on metal and, where electrons are trapped, the nearby metal or pair of metals whose spheres gain most s electrons in r²SCAN. Beside an H, those must also match the metals that hold the electrons in our DFT code. If that leaves no O or no metal, the most changed one is added, which is that within 4 Å whose 1s level the defect moves most, up or down. In, Ga and Zn count as bonded to O within 2.65, 2.35 and 2.5 Å, and to H within 2.45, 2.2 and 2.25, and H to O within 1.3.", "film's_making": "The film is modelled by 8 cubic, periodic and stoichiometric cells of 168 atoms, with no surface and no hydrogen of their own. A learned potential cooled each from a melt, at 3 K/ps from 1,900 to 700 K, at no pressure. r²SCAN relaxed the cells to zero pressure, though a cube keeps a shear stress of about 1 GPa, and aged them: it put a vacancy (neutral, and +2) or a proton at each O, or a hydride beside each metal atom, relaxed, undid that and relaxed again, and kept any form that was over 0.04 eV lower with no O–O or metal–metal bond. A wider search can still find lower ones. A sputtered or ALD film isn't made so, and its structure may differ.", "known_errors": "Against PySCF's r²SCAN with all electrons in 11 small molecules, the gradients at In, Ga and Zn were on average 10 to 12% too small with the usual potentials, and 2 to 4% with semicore ones, which free the next s and p shells. With either they were about 4% too small at O, and 3% too large at H. In four cells of amorphous InGaZnO₄, semicore potentials raised In's by 10%, Ga's by 9% and Zn's by 4%. No value here is corrected for that. In five defects' cells with the usual potentials, a cutoff of 600 eV or four k-points moved an element's in r²SCAN by under 1% on average. No larger cell was tried, and no second code has repeated a film.", "lab_check": "Against seven measured couplings of Zn, Ga and O in crystalline oxides and hydroxides, r²SCAN's median miss was 20%, which misses our bar of 15%, LAK's 20% and HSE06's 18%. r²SCAN's were 20 to 26% too small at three Ga, 43% at the one Zn, and up to 17% too large at three O. With semicore potentials, which we tried afterwards, its median miss was 18%. We found none at In or H, or in a film.", "series": "Quadrupole couplings: single H atoms in oxygen vacancies in amorphous InGaZnO₄ (cooled at 3 K/ps)", "cell": {"name": "cell 6, site 91", "atoms_with_no_defect": "In24 Ga24 Zn24 O96", "side_Å": 12.9, "film's_density_g/cm³": 5.88}, "charge": "+1", "hydrogen_is": "H on metal", "metals_about_the_vacant_site_in_the_perfect_film": "InGaZn", "atoms_within_4_Å_of_the_defect_or_described_below,_by_their_numbers_in_this_cell,_xyz_in_Å": "the vacant site: 0.51 -0.19 0.22; H 167: 0.00 0.00 0.00; Zn 71: 0.74 -0.25 -1.56; In 19: -0.44 0.69 1.70; Ga 24: 1.56 -2.13 1.48; O 133: 2.52 0.38 -1.34; O 110: 0.29 -1.21 2.78; O 94: 0.07 -2.91 0.55; O 120: 2.73 -0.76 1.98; O 83: -2.33 1.72 -0.38; O 131: 1.69 2.47 0.60; O 104: -2.45 0.13 2.15; O 135: 1.61 -1.98 -2.28; O 132: -0.11 0.12 -3.27; Ga 45: 3.13 1.75 -0.33; O 100: 2.80 -2.55 0.05; O 112: -0.88 2.85 1.66; O 111: 0.83 1.40 3.26; Zn 55: -3.24 0.44 -1.47; O 106: -2.57 -1.16 -2.31; In 0: 1.17 -3.63 -1.07; In 9: 3.72 -1.41 -1.64; Zn 48: 2.60 2.18 2.54; Ga 30: 0.47 3.82 0.86", "nuclei": [{"nucleus": "²H of atom 167", "is": "an H on metal", "neighbours_(and_how_many_O_each_metal_has)": "Zn at 1.74 Å (3 O), In at 1.88 Å (4 O); nearest O at 2.88 and 2.92 Å", "C_Q_MHz": {"r²SCAN": 0.073, "LAK": 0.075, "HSE06": 0.076}, "η": {"r²SCAN": 0.01, "LAK": 0.01, "HSE06": 0.01}}, {"nucleus": "¹⁷O of atom 120", "is": "the most changed O within 4 Å", "neighbours_(and_how_many_O_each_metal_has)": "Ga at 1.86 Å (4 O), Ga at 1.87 Å (5 O), In at 2.17 Å (6 O)", "from_the_defect_Å": 2.9, "in_the_perfect_film": "Ga at 1.83 Å (4 O), Ga at 1.89 Å (5 O), In at 2.13 Å (6 O)", "moved_from_there_Å": 0.16, "in_the_perfect_film_in_r²SCAN": {"C_Q_MHz": 4.79, "η": 0.83}, "C_Q_MHz": {"r²SCAN": -4.13, "LAK": -3.92, "HSE06": 4.29}, "η": {"r²SCAN": 0.97, "LAK": 0.92, "HSE06": 0.99}}, {"nucleus": "⁶⁷Zn of atom 71", "is": "the nearest metal to an H on metal", "neighbours": "O at 1.90, 1.94 and 2.07 Å; H at 1.74 Å; nearest metal Ga at 3.18 Å", "from_the_defect_Å": 1.74, "in_the_perfect_film": "O at 1.90, 1.93, 1.96 and 2.11 Å; nearest metal In at 3.17 Å", "moved_from_there_Å": 0.16, "in_the_perfect_film_in_r²SCAN": {"C_Q_MHz": 25.3, "η": 0.72}, "C_Q_MHz": {"r²SCAN": -20.2, "LAK": -20.3, "HSE06": -20.9}, "η": {"r²SCAN": 0.87, "LAK": 0.91, "HSE06": 0.87}}], "other_atoms_within_4_Å": {"columns": "the atom (and its neighbours), its distance from the defect in Å, C_Q in MHz in the perfect film in r²SCAN, the same here in r²SCAN, LAK and HSE06, and η here in r²SCAN", "rows": ["In 19 (4 O and 1 H, was 5 O) 1.88 200 -132 -131 -135 0.64", "Ga 24 (5 O) 2.55 13.1 21.5 21.6 22.2 0.75", "O 133 (InGaZn) 2.60 -2.67 3.51 3.21 3.77 0.69", "O 110 (In3Ga) 2.77 1.33 -1.62 -1.50 -1.72 0.34", "O 94 (InGaZn, was In2GaZn) 2.78 5.61 4.55 4.22 4.78 0.87", "O 83 (InGaZn) 2.92 -2.97 3.50 3.34 3.59 0.93", "O 131 (Ga2Zn) 2.94 -5.32 -4.70 -4.44 -4.90 0.74", "O 104 (In2Zn2) 3.27 4.19 3.93 3.74 4.10 0.38", "O 135 (In2GaZn) 3.27 1.85 1.34 1.31 1.35 0.81", "O 132 (InGaZn) 3.27 5.12 5.32 5.04 5.47 0.26", "Ga 45 (4 O) 3.30 22.0 25.2 25.3 26.1 0.26", "O 100 (In3Ga) 3.30 3.54 3.35 3.24 3.42 0.69", "O 112 (InGa2) 3.41 5.87 5.54 5.26 5.74 0.45", "O 111 (In3Zn) 3.45 2.52 2.24 2.15 2.29 0.81", "Zn 55 (4 O) 3.59 21.8 22.4 22.8 22.7 0.52", "O 106 (Ga2Zn) 3.64 5.17 5.09 4.69 5.28 0.64", "In 0 (5 O) 3.74 102 113 114 120 0.62", "In 9 (6 O) 3.91 -118 81 80 85 0.93", "Zn 48 (5 O, was 4 O) 3.92 16.9 6.4 -6.4 -6.6 0.98", "Ga 30 (4 O) 3.95 -22.9 -20.9 -21.0 -22.0 0.59"]}, "run_times": ["r²SCAN ground state, with core levels and field gradients, in VASP, 2 runs (168 atoms): 650 to 799 s each on 16 vCPUs (AMD EPYC, Intel Xeon).", "LAK ground state, with core levels and field gradients, in VASP (168 atoms): 1,060 s on 16 vCPUs (AMD EPYC).", "HSE06 ground state, with core levels and field gradients, in VASP (168 atoms): 2,818 s on 16 vCPUs (Intel Xeon)."]}